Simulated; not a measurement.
{"formula": "La4AgGa", "space_group": "P4/mcc", "property": "relaxed structure and formation energy", "method": {"name": "r²SCAN", "program": "dft", "known_error": "On alloys and other crystals with few anions or none in our tests, it missed measured formation enthalpies by 0.05 eV per atom and volumes by 1.5% on average. Its competing phases and elements may have used any of our builds. Put on one zero, their energies agreed within 0.13 meV per atom in nine of ten, but about one magnetic run in fifty ended in another state."}, "notes": ["DFT took every step of the relaxation. No distortion of lower symmetry was looked for, except any that an order of spins or orbitals brings, so the crystal may be unstable against one.", "The hull is built from a list of measured and predicted phases of these elements, in the same method. Most of those were relaxed by a learned potential and then loosely by DFT, which in a few left the potential's cell as it was.", "In our tests the cohesive energies of 22 transition metals missed by 0.4 eV per atom on average, and a compound carries its elements' errors in proportion.", "The states at the Fermi level are averaged over about 0.1 eV.", "The formation energy is relative to double hcp La, fcc Ag and α-Ga.", "Our list of phases has no other structure of this formula, so none was compared."], "structure": {"cell": {"a": 8.035, "c": 5.567}, "sites": [["La", "8m", 0.1637, 0.3477, 0], ["Ag", "2a", 0, 0, 0.25], ["Ga", "2c", 0.5, 0.5, 0.25]], "relaxed_in": "r²SCAN", "before_relaxation": {"source": "a calculated one from the Alexandria database", "space_group": "P4/mcc", "cell": {"a": 7.968, "c": 5.69}, "sites": [["La", "8m", 0.1636, 0.3474, 0], ["Ag", "2a", 0, 0, 0.25], ["Ga", "2c", 0.5, 0.5, 0.25]]}}, "values": {"formation_energy_eV_per_atom": -0.275, "energy_above_hull_meV_per_atom": 68, "cohesive_energy_eV_per_atom": 3.85, "band_gap_eV": 0.0, "states_at_fermi_level_per_eV_per_atom": 1.12, "unenhanced_sommerfeld_coefficient_mJ_per_K2_per_mol_of_atoms": 2.63, "density_g_per_cm3": 6.78, "volume_Å3_per_atom": 29.95, "magnetic_order": "none", "dimensions_of_bonding": 3, "is_polar": false, "nearest_neighbours_Å": {"Ag–Ag": 2.78, "Ga–Ga": 2.78, "La–Ga": 3.28}, "neighbours": {"La": "2 Ga at 3.28 Å, 2 Ag at 3.39 Å and 7 La at 3.48 to 3.83 Å", "Ag": "2 Ag at 2.78 Å (180° apart) and 8 La at 3.39 Å", "Ga": "2 Ga at 2.78 Å (180° apart) and 8 La at 3.28 Å"}, "lowest_mixture_of_other_formulas": [{"formula": "La3Ga", "space_group": "P2_1/c", "share_of_atoms": 0.667, "formation_energy_eV_per_atom": -0.38, "structure_is_from": "our own calculations"}, {"formula": "LaAg", "space_group": "Pnma", "share_of_atoms": 0.333, "formation_energy_eV_per_atom": -0.268, "structure_is_by_analogy": true}], "energy_above_that_mixture_meV_per_atom": 68, "lower_form_from_a_second_start": {"space_group": "P4/mcc", "cell": {"a": 7.584, "c": 6.689}, "sites": [["La", "8m", 0.179, 0.3358, 0], ["Ag", "2a", 0, 0, 0.25], ["Ga", "2c", 0.5, 0.5, 0.25]]}}, "notes_on_the_results": {"notes": ["Started from a learned potential's guess instead, DFT relaxes the crystal into another form, with space group P4/mcc and 32.06 Å³ per atom, which is 18 meV per atom lower, and which the energy above the hull doesn't count. That form is antiferromagnetic, with moments of up to 0.10 μB within atomic spheres.", "Neighbours in that form: La has 2 Ga at 3.21 Å, 2 Ag at 3.34 Å and 9 La at 3.68 to 4.17 Å. Ag has 8 La at 3.34 Å and 2 Ag at 3.34 Å. Ga has 8 La at 3.21 Å. The shortest Ga–Ga distance is 3.34 Å.", "The other values and the later notes are of the crystal, and not of that form.", "No lower state came from starting with parallel or opposed spins. The first, coarse run had moments, which died in the relaxation."]}, "run_times": {"relaxation_and_ground_state": ["The learned potential PET-MAD, first guess at the structure, which DFT may not use (12 atoms): 15 s on 4 vCPUs (Intel Xeon).", "r²SCAN single point, 36 runs (12 atoms): from 19 s (96 k-points, light settings) to 4.6 min (96 k-points, spin-polarised, light settings) on 4 vCPUs (Intel Xeon), summing to 60 min.", "r²SCAN single point, 36 runs (spin-polarised): from 34 s (12 atoms, 96 k-points, light settings) to 5.1 min (24 atoms, 75 k-points, light settings) on 16 vCPUs (Intel Xeon), summing to 56 min.", "r²SCAN relaxation, 8 runs (spin-polarised): from 27 s (12 atoms, 48 k-points, 3 steps) to 4.6 min (24 atoms, 75 k-points, 6 steps) on 16 vCPUs (Intel Xeon), summing to 22 min.", "r²SCAN single point with band energies (12 atoms, 175 k-points, bands at 88 k-points): 21 s on 16 vCPUs (Intel Xeon).", "Together these used 25 vCPU-hours."]}}